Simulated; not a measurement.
{"conductor": "Ru (hcp)", "space_group": "P6_3/mmc (194)", "shape": "a free-standing wire along [10-10]", "atoms_in_the_bare_cut's_repeat": "Ru6", "nominal_diameter_nm_at_r²SCAN's_lattice": 0.47, "series": ["The wires of Ru (hcp) along [10-10]"], "about": "The ballistic conductance counts the channels that are open along the current, with the atoms at rest. It's the most that this perfect periodic structure could pass, with ideal contacts, and isn't a resistivity: a real line conducts far less once it's longer than a mean free path, and roughness can scatter its surface's states most.", "method": "Plane-wave PAW DFT in VASP, in r²SCAN, PBEsol and RPBE, at 450 eV, with the datasets Ru_pv, about 11 Å of vacuum and no dipole correction. The structure is r²SCAN's, and in PBEsol and RPBE it's scaled evenly to that method's own bulk volume, without being relaxed again. The self-consistent run, which gives the work function, has a Gaussian smearing of 0.06 eV, and k-points that span 60 Å or more. In its fixed potential we took the bands and their slopes at 56 k-points in r²SCAN, on a mesh that is 4 times as fine near the Fermi level. Our own script then continued each level linearly across its cell of that mesh, found the chemical potential at 300 K, and averaged the number of open channels over the electrons' energies. The bulk's values are calculated likewise, along the same direction. The nominal diameter and cross-section are those of a cylinder that holds the conductor's atoms at the bulk's mean volume for an atom. The excess energy is at 0 K, over as much of the bulk crystal as its atoms make. 1 fΩ m² is 10⁻¹⁵ Ω m², and one quantum is 77.5 µS.", "structure_found_by": "Of the round cuts of about this diameter through the crystal, we took the one that breaks the fewest bonds for its girth, by a count of bonds and not by DFT. It keeps r²SCAN's bulk lattice along its axis, in the shortest repeat. PBEsol relaxed all its atoms, both as cut and from a shaken start with no symmetry. The shaken one ended no lower, to within 4 meV, so r²SCAN then relaxed the other. Longer repeats and other packings weren't searched, so it needn't be the lowest form, and a real wire might reconstruct or break up. r²SCAN's relaxation has 0.1 eV of smearing, and k-points that span 40 Å or more. With those it also tried a start with parallel moments and one with mixed signs. The cell is 0.496 eV lower with moments, so it was relaxed again with them. r²SCAN's final run at that structure had a largest moment of 0.95 μB and a conductance along [10-10] of 1.02 per fΩ m². It started from the relaxation's moments on the atoms, which needn't restart the relaxation's state. Another start ended 7 meV lower, with a largest moment of 0.95 μB and a conductance along [10-10] of 0.608 per fΩ m². On k-points that span 150 Å, a new start gained 6.5 meV at best. We then relaxed it once more, from that other start, with those k-points and the final run's smearing, and with each stage taking the last one's density. It then lay 31 meV below the first of those two states. The results are all at this last structure, where the other methods start from its moments, and take a start from larger ones only if it ends over 3 meV lower. Another magnetic order may be lower still.", "tests": "Our sums gave free electrons' exact conductance within 1% in one, two and three dimensions, but they can miscount at a node or a small gap, usually upwards, unless the mesh there is very fine. Several metals' bulk conductances are within about 1% of those that a second code, our DFT code, gave by another method, and CoSi's and CuAl2's within 3%. A finer mesh moved most tested bulks' by at most about 1%. In six wires, of Cu, Ru, Mo, NiAl, CoSi and NbAs, a cutoff of 600 eV, 5 Å more vacuum or denser k-points in the self-consistent run moved r²SCAN's conductance by at most 1.3%, its excess energy by 0.2% and its work function by 0.09 eV (2%). Two other settings matter more. ", "lab_check": "The conductance hasn't been checked against measurements. The work functions missed our check, on 24 clean faces of ten elements, in films of 1.5 nm or more, against Derry, Kern and Worth's recommended values (as arXiv:1902.07811 quotes them). On average r²SCAN's were 0.28 eV (5.9%) off, PBEsol's 0.20 eV (4.2%) and RPBE's 0.41 eV (8.7%), mostly too low, where our mark was 5%. Their changes between faces were 38 to 43% off, against a mark of 35%, though about 89% had the right sign.", "doubts": ["Some of these results are doubtful; see the notes after them."], "results": {"r²SCAN": {"ballistic_conductance_along": {"[10-10]": {"in_quanta_of_2e2_over_h": 2.12, "per_area_of_the_cross_section_per_fOhm_m2": 0.947, "the_bulk's_per_fOhm_m2": 1.41, "over_the_bulk's": 0.674, "quanta_with_the_chemical_potential_shifted_by_eV": {"-0.2": 2.14, "-0.1": 2.65, "+0.1": 2.02, "+0.2": 2.48}, "percent_in_the_up_spin": 53, "conductivity_over_the_bulk's_if_all_states_had_one_lifetime": 0.358}}, "density_of_states_at_the_chemical_potential_per_eV_and_atom_of_the_conductor": 0.994, "the_bulk's_density_of_states": 0.771, "work_function_eV": 4.14, "excess_energy_eV_per_atom": 2.399, "excess_energy_per_nominal_surface_J_m2": 3.33, "moments_in_the_atoms'_spheres_muB": {"least": 0.52, "most": 1.08, "sum": 5.36}}, "PBEsol": {"lengths_scaled_by": 0.9942, "ballistic_conductance_along": {"[10-10]": {"in_quanta_of_2e2_over_h": 2.97, "per_area_of_the_cross_section_per_fOhm_m2": 1.34, "the_bulk's_per_fOhm_m2": 1.42, "over_the_bulk's": 0.948, "quanta_with_the_chemical_potential_shifted_by_eV": {"-0.2": 3.72, "-0.1": 3.6, "+0.1": 2.84, "+0.2": 3.47}, "percent_in_the_up_spin": 33, "conductivity_over_the_bulk's_if_all_states_had_one_lifetime": 0.48}}, "density_of_states_at_the_chemical_potential_per_eV_and_atom_of_the_conductor": 1.51, "the_bulk's_density_of_states": 0.777, "work_function_eV": 4.08, "excess_energy_eV_per_atom": 2.624, "excess_energy_per_nominal_surface_J_m2": 3.69, "moments_in_the_atoms'_spheres_muB": {"least": 0.05, "most": 0.69, "sum": 2.86}}, "RPBE": {"lengths_scaled_by": 1.0099, "ballistic_conductance_along": {"[10-10]": {"in_quanta_of_2e2_over_h": 2.83, "per_area_of_the_cross_section_per_fOhm_m2": 1.24, "the_bulk's_per_fOhm_m2": 1.38, "over_the_bulk's": 0.896, "quanta_with_the_chemical_potential_shifted_by_eV": {"-0.2": 3.15, "-0.1": 2.48, "+0.1": 3.17, "+0.2": 2.85}, "percent_in_the_up_spin": 35, "conductivity_over_the_bulk's_if_all_states_had_one_lifetime": 0.424}}, "density_of_states_at_the_chemical_potential_per_eV_and_atom_of_the_conductor": 1.62, "the_bulk's_density_of_states": 0.845, "work_function_eV": 3.85, "excess_energy_eV_per_atom": 2.107, "excess_energy_per_nominal_surface_J_m2": 2.87, "moments_in_the_atoms'_spheres_muB": {"least": 0.02, "most": 0.79, "sum": 3.2}}, "PBEsol+SOC": {"no_result": "It's magnetic in PBEsol, and we added spin–orbit coupling only where there are no moments."}}, "agreement_on_the_conductance_per_area": {"[10-10]": {"range_across_methods_as_percent_of_their_mean": 34, "it_is": "below the bulk's in every method"}}, "inside_the_wire": {"about": "In r²SCAN. The shares of the conductance along [10-10] weigh each state by its projections on the atoms' spheres, which favour d orbitals.", "a_bond_joins_atoms_of_the_ideal_cut_within_A": 3.17, "percent_of_the_bulk's_bonds_lost": 53, "mean_change_in_a_bond's_length_percent": -5.2, "widest_distance_across_between_nuclei_A": 3.1, "percent_of_atoms_that_lost_a_bond": 100, "percent_of_the_conductance_on_those": 100}, "structure_in_r²SCAN": {"repeat_A": [[4.6915, 0.0, 0.0]], "currents'_directions": {"[10-10]": [1.0, 0.0, 0.0]}, "atoms_A": [["Ru", 3.178, 3.6, 7.209], ["Ru", 1.514, 3.6, 5.262], ["Ru", 3.982, 2.396, 5.224], ["Ru", 0.71, 4.804, 7.246], ["Ru", 0.709, 2.396, 7.246], ["Ru", 3.982, 4.804, 5.225]], "their_moments_muB": [0.52, 0.52, 1.08, 1.08, 1.08, 1.08]}, "notes_on_the_results": {"doubts": ["In PBEsol and RPBE the structure from r²SCAN's first relaxation is over 10 meV lower than this one, and has a conductance that differs by over a tenth. So any agreement between the methods rests on this structure.", "It has moments in r²SCAN, unlike the bulk in these runs. r²SCAN tends to overestimate a metal's moments, so they may be too large or spurious.", "In r²SCAN two starts ended in different states of the spins, and this is the lowest that we found.", "In r²SCAN a start from larger moments didn't settle or gave no result."]}, "run_times": ["r²SCAN relaxation of a bulk crystal, in VASP, 2 runs (2 atoms): 24 to 67 s each on 16 vCPUs (AMD EPYC).", "r²SCAN bands of a bulk crystal, in VASP (2 atoms): 178 s on 16 vCPUs (AMD EPYC).", "PBEsol relaxation of a bulk crystal, in VASP, 2 runs (2 atoms): 9 to 29 s each on 16 vCPUs (AMD EPYC).", "PBEsol bands of a bulk crystal, in VASP (2 atoms): 74 s on 16 vCPUs (AMD EPYC).", "RPBE relaxation of a bulk crystal, in VASP, 2 runs (2 atoms): 18 to 44 s each on 16 vCPUs (AMD EPYC, Intel Xeon).", "RPBE bands of a bulk crystal, in VASP (2 atoms): 67 s on 16 vCPUs (AMD EPYC).", "PBEsol bands with spin–orbit coupling of a bulk crystal, in VASP (2 atoms): 340 s on 16 vCPUs (AMD EPYC).", "PBEsol relaxation of a wire, in VASP, 2 runs (6 atoms): 68 to 120 s each on 16 vCPUs (AMD EPYC).", "r²SCAN relaxation of a wire, in VASP, 2 runs (6 atoms): 165 to 374 s each on 16 vCPUs (AMD EPYC).", "r²SCAN single point of a wire, in VASP, 8 runs (6 atoms): 206 to 1,036 s each on 16 vCPUs (AMD EPYC).", "r²SCAN bands of a wire, in VASP, 2 runs (6 atoms): 848 to 1,169 s each on 16 vCPUs (AMD EPYC).", "r²SCAN single point of a bulk crystal, in VASP (2 atoms): 167 s on 16 vCPUs (AMD EPYC).", "PBEsol bands of a wire, in VASP, 2 runs (6 atoms): 385 to 814 s each on 16 vCPUs (Intel Xeon).", "PBEsol single point of a wire, in VASP, 2 runs (6 atoms): 86 to 123 s each on 16 vCPUs (AMD EPYC).", "PBEsol single point of a bulk crystal, in VASP (2 atoms): 49 s on 16 vCPUs (AMD EPYC).", "RPBE bands of a wire, in VASP, 2 runs (6 atoms): 507 to 531 s each on 16 vCPUs (AMD EPYC).", "RPBE single point of a wire, in VASP, 2 runs (6 atoms): 117 to 219 s each on 16 vCPUs (AMD EPYC).", "RPBE single point of a bulk crystal, in VASP (2 atoms): 57 s on 16 vCPUs (Intel Xeon).", "r²SCAN relaxation and then bands of a wire, in VASP (6 atoms): 2,838 s on 16 vCPUs (Intel Xeon)."]}